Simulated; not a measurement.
{"formula": "MgMn4O8", "space_group": "P-1", "property": "Bader charges", "method": {"name": "r²SCAN+U (U = 1.7 eV on Mn), with Bader's analysis of the density", "program": "our DFT code", "known_error": "In our tests on over 100 crystals, our DFT code's and VASP's mean charges of an element differed by 0.01 e in the median, and by about 0.3 e at most, in perchlorates, where our DFT code's match a calculation with all the electrons."}, "notes": ["Sites are numbered by element in the order of the structure's list, and are given only where an element's atoms differ by 0.05 e or more.", "A Bader charge is not an oxidation state: in a salt it's usually smaller, and in an alloy it also counts how the atoms share the space.", "Our own script averages the atoms' charges, and gives any maximum of the density on a bond between two like atoms of a non-metal or metalloid to those atoms.", "The remaining notes are on the crystal's structure and ground state.", "In our tests on oxides, the gap in r²SCAN with a U missed measured ones by 0.5 eV on average, and was about as often too wide as too narrow.", "r²SCAN+U can choose the wrong magnetic order, or give one to a crystal that really has none."], "values": {"mean_charges_e": {"Mg": 1.77, "Mn": 1.9, "O": -1.17}, "charges_of_unlike_sites_e": {"Mn1": 1.83, "Mn2": 1.97, "O1": -1.23, "O2": -1.19, "O3": -1.22, "O4": -1.04}, "mean_basin_volumes_Å3": {"Mg": 4.8, "Mn": 7.4, "O": 13.7}}, "structure": {"cell": {"a": 5.192, "b": 5.695, "c": 5.841, "alpha": 62.68, "beta": 89.77, "gamma": 72.24}, "sites": [["Mg", "1a", 0, 0, 0], ["Mn", "2i", 0.4594, 0.5152, 0.7424], ["Mn", "2i", 0.4973, 0.0014, 0.7452], ["O", "2i", 0.2804, 0.7692, 0.862], ["O", "2i", 0.2852, 0.2192, 0.9035], ["O", "2i", 0.2946, 0.7578, 0.3354], ["O", "2i", 0.3175, 0.2318, 0.3935]], "relaxed_in": "r²SCAN+U (U = 1.7 eV on Mn)", "starting_structure": "a calculated one from the Materials Project"}, "ground_state": {"method": "r²SCAN+U", "program": "our DFT code", "energy_above_hull_meV_per_atom": 53, "magnetic_order": "antiferromagnetic"}, "run_times": {"this_property": ["Our DFT code, r²SCAN+U single point with Bader charges (13 atoms, 294 k-points, spin-polarised): 1.9 min on 16 vCPUs (Intel Xeon)."]}}